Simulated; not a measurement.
{"formula": "BaAlBi2", "space_group": "Cmcm", "property": "electric field gradients and quadrupole couplings", "method": {"name": "r²SCAN+rVV10", "program": "dft", "known_error": "In our tests on 74 crystals, 83 quadrupole couplings of various elements lay typically 10% from the measured ones, and within 25% four times in five, though small ones can be far off."}, "notes": ["The gradients are for atoms at rest. Vzz is the tensor's principal value of largest size. A coupling is the size of eQVzz/h, for the isotope's tabulated quadrupole moment Q (Stone, IAEA, INDC(NDS)-0833, 2021, and for Bi arXiv:2503.19488). A site's number counts its element's sites in the structure's order. The gradients are calculated with harder PAW data than usual, which can change the gradients at elements other than Bi by about a tenth.", "Spin–orbit coupling is left out, which can move the gradients at and beside Bi. In our tests it moved some heavy elements' by next to nothing, and Bi's in Bi₂Se₃ by over half."], "caution": "Some of these results are doubtful; see the notes after them.", "structure": {"cell": {"a": 5.25, "b": 18.017, "c": 5.668}, "sites": [["Ba", "4c", 0, 0.1004, 0.25], ["Al", "4c", 0, 0.306, 0.25], ["Bi", "4c", 0, 0.4601, 0.25], ["Bi", "4c", 0, 0.7427, 0.25]], "relaxed_in": "r²SCAN+rVV10", "starting_structure": "a calculated one from the Alexandria database"}, "values": {"sites": {"Ba": {"Vzz_1e21_V_per_m2": 4.93, "asymmetry": 0.58, "isotope": "137Ba", "quadrupole_coupling_size_MHz": 28.1, "highest_NQR_line_MHz": 14.8}, "Al": {"Vzz_1e21_V_per_m2": -0.99, "asymmetry": 0.01, "isotope": "27Al", "quadrupole_coupling_size_MHz": 3.51, "highest_NQR_line_MHz": 1.05}, "Bi1": {"Vzz_1e21_V_per_m2": 74.2, "asymmetry": 0.9, "Vzz_axis": "along c", "isotope": "209Bi", "quadrupole_coupling_size_MHz": 757, "highest_NQR_line_MHz": 118}, "Bi2": {"Vzz_1e21_V_per_m2": -34.1, "asymmetry": 0.39, "Vzz_axis": "along b", "isotope": "209Bi", "quadrupole_coupling_size_MHz": 347, "highest_NQR_line_MHz": 57.2}}}, "ground_state": {"method": "r²SCAN+rVV10", "program": "dft", "energy_above_hull_meV_per_atom": 78, "magnetic_order": "none"}, "notes_on_the_results": {"notes": ["By Löwdin's projections, Bi1's p orbital along the axis of Vzz holds 0.95 electrons, and the two across it 1.28 each on average; Bi2's p orbital along the axis of Vzz holds 1.29 electrons, and the two across it 1.07 each on average. These counts move charge from anions to cations, so they compare only between sites with like neighbours, and to about 0.03 electron. In our tests such counts followed large changes of a gradient, but not always those of about 10%.", "At Ba and Al, a coarser mesh of k-points may change the gradient by up to a quarter, or by 0.04 × 10²¹ V/m² where it is small.", "Where the asymmetry is near 1, Vzz's sign and axis say little.", "The remaining notes are on the crystal's structure and ground state.", "Spin–orbit coupling takes the ground state's density of states at the Fermi level from 0.31 to 0.39 per eV per atom."]}, "run_times": {"this_property": ["r²SCAN+rVV10 single point with electric field gradients, 2 runs (8 atoms, 800 eV cutoff): 38 s (672 k-points) and 66 s (1,728 k-points) on 16 vCPUs (AMD EPYC).", "r²SCAN+rVV10 single point (8 atoms, 400 k-points): 14 s on 16 vCPUs (AMD EPYC).", "Together these used 31 vCPU-minutes."]}}